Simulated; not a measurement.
{"formula": "MgGaAlSe4", "space_group": "I-4", "property": "Raman spectrum", "method": {"name": "harmonic modes at Γ, from force constants by displacements in r²SCAN+rVV10, and Born charges and Raman tensors by perturbation theory in r²SCAN, with Placzek's formula for a powder's areas at 532 nm and 300 K, off resonance", "program": "The DFT code, with our own scripts for the modes, their symmetries and their areas", "known_error": "In our tests on 40 insulators, half of 110 measured Raman lines were met within 1.4%, and nine in ten within 7%; the line of largest area was the one that is measured strongest in 8 of 10 crystals (whose spectra we took from memory), and no efficiency was set against a measured one."}, "notes": ["Strongest means of largest area. Widths aren't calculated, and a narrow line may stand taller.", "Only a few kinds of bond are examined in naming a mode's motion, so it may also stretch others.", "Stability away from Γ wasn't calculated.", "The remaining notes are on the crystal's structure and ground state.", "The gap in r²SCAN+rVV10 is typically 20 to 30% too narrow, by our tests."], "caution": "Some of these results are doubtful; see the notes after them.", "values": {"lines_allowed_by_symmetry": 13, "strongest_line_cm-1": 134, "strongest_line_percent_of_area": 51, "strongest_line_efficiency_1e-9_per_cm_per_sr": 1400, "total_efficiency_1e-9_per_cm_per_sr": 2700, "lines": [{"frequency_cm-1": 83, "symmetry": "E", "area_percent_of_strongest": 38, "kinetic_energy_and_motion": "Se 82%"}, {"frequency_cm-1": 104, "symmetry": "B", "area_percent_of_strongest": 6, "kinetic_energy_and_motion": "Se 53%, Ga 28%, Mg 18%"}, {"frequency_cm-1": 118, "symmetry": "E", "area_percent_of_strongest": 9, "kinetic_energy_and_motion": "Se 65%, Ga 21%"}, {"frequency_cm-1": 134, "symmetry": "A", "area_percent_of_strongest": 100, "kinetic_energy_and_motion": "Se 100%"}, {"frequency_cm-1": 135, "symmetry": "B", "area_percent_of_strongest": 4, "kinetic_energy_and_motion": "Se 87%"}, {"frequency_cm-1": 181, "symmetry": "A", "area_percent_of_strongest": 21, "kinetic_energy_and_motion": "Se 100%"}, {"frequency_cm-1": 209, "symmetry": "A", "area_percent_of_strongest": 7, "kinetic_energy_and_motion": "Se 100%"}, {"frequency_cm-1": 239, "symmetry": "E", "area_percent_of_strongest": 5, "kinetic_energy_and_motion": "Ga 53%, Se 46%; stretches Ga–Se"}, {"frequency_cm-1": 252, "symmetry": "B", "area_percent_of_strongest": 2, "kinetic_energy_and_motion": "Ga 50%, Se 49%; stretches Ga–Se"}, {"frequency_cm-1": 276, "symmetry": "E", "area_percent_of_strongest": 2, "kinetic_energy_and_motion": "Mg 81%, Se 18%"}, {"frequency_cm-1": 284, "symmetry": "B", "area_percent_of_strongest": "<1", "kinetic_energy_and_motion": "Mg 65%, Se 28%"}, {"frequency_cm-1": 329, "symmetry": "B", "area_percent_of_strongest": "<1", "kinetic_energy_and_motion": "Al 75%; stretches Al–Se"}, {"frequency_cm-1": 369, "symmetry": "E", "area_percent_of_strongest": "<1", "kinetic_energy_and_motion": "Al 83%, Se 16%; stretches Al–Se"}], "optical_modes_by_where_symmetry_allows_them": {"Raman": "3A", "Raman and infrared": "5B + 5E"}, "mean_electronic_permittivity": 5.47}, "structure": {"cell": {"a": 5.729, "c": 10.701}, "sites": [["Mg", "2a", 0, 0, 0], ["Ga", "2b", 0, 0, 0.5], ["Al", "2c", 0, 0.5, 0.25], ["Se", "8g", 0.2335, 0.2419, 0.636]], "relaxed_in": "r²SCAN+rVV10", "starting_structure": "a calculated one, made by putting other elements into a structure from the Materials Project or the Crystallography Open Database and relaxing it with the learned potential PET-OMat"}, "ground_state": {"method": "r²SCAN+rVV10", "program": "dft", "energy_above_hull_meV_per_atom": 1, "magnetic_order": "none"}, "notes_on_the_results": {"notes": ["In the vibration at 134 cm⁻¹, with the largest move of an atom taken as 0.1 Å, the first-order changes of length include +0.03 Å for Al–Se (2.40 Å long), +0.03 Å for Ga–Se (2.41 Å long) and +0.05 Å for Mg–Se (2.58 Å long).", "With a least direct gap of only 2.82 eV in r²SCAN+rVV10, the Raman strengths are rough, and in our test a gap of 1.2 eV gave ZnO the wrong strongest line. They grow fast as a gap narrows, so any error in the gap shows in them, and a laser of 2.33 eV that is near the real gap, or above it, gives other strengths, by resonance.", "Polar modes are given at their transverse frequencies, with only the Raman area that is scattered within about 15 cm⁻¹ of those. Their longitudinal and oblique waves scatter at other frequencies, up to 394 cm⁻¹, and are left out of the lines, the total and the shares."]}, "run_times": {"this_property": ["r²SCAN+rVV10 finite-difference Γ-point phonons with their ground state (7 atoms, 5×5×5 k-mesh): 41 s on 16 vCPUs (AMD EPYC).", "r²SCAN DFPT permittivity and Born charges with their ground state (7 atoms, 5×5×5 k-mesh, further k-points of its own for the field's response): 15 s on 16 vCPUs (AMD EPYC).", "r²SCAN DFPT Raman tensors and χ⁽²⁾ with their ground state (7 atoms, 4×4×4 k-mesh, 6×6×6 k-mesh for the density and further k-points of its own for the field's response): 90 s on 16 vCPUs (AMD EPYC).", "Together these used 39 vCPU-minutes."]}}